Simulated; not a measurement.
{"formula": "Zr3Cu2Zn4", "space_group": "Cccm", "property": "plasma frequency and Fermi velocity", "method": {"name": "r²SCAN", "program": "The DFT code and BoltzTraP2 26.3.1", "known_error": "In our tests on 28 metals, its plasma frequencies missed the measured ones by 13% in the median and were mostly too high, most of all in the magnets Fe and FeSn, at 1.7 and 2.6 times the measured."}, "notes": ["BoltzTraP2 interpolated the bands from 5940 irreducible k-points. The sums over the Fermi surface are at 300 K, without spin–orbit coupling. The plasma frequency is Drude's, unscreened. All electrons are taken to have one mean free path λ, which isn't calculated. Correlations that make electrons heavier are left out.", "These are the figures of the magnetic order that is given, and can change much with that order."], "caution": "The crystal's structure or ground state is in some doubt; see the notes after the results.", "structure": {"cell": {"a": 7.414, "b": 12.843, "c": 6.229}, "sites": [["Zr", "4a", 0, 0, 0.25], ["Zr", "8h", 0, 0.3284, 0.25], ["Cu", "8l", 0.1678, 0.1663, 0], ["Zn", "8l", 0.1652, 0.4984, 0], ["Zn", "8l", 0.1662, 0.8349, 0]], "relaxed_in": "r²SCAN", "starting_structure": "a calculated one from the Alexandria database"}, "values": {"plasma_frequency_eV": 3.83, "rms_fermi_velocity_1e5_m_per_s": 3.62, "resistivity_times_mean_free_path_1e-16_ohm_m2": 12.9, "lowest_plasma_frequency_eV": 3.03, "highest_plasma_frequency_eV": 5.03, "resistivity_times_mean_free_path_along_best_axis_1e-16_ohm_m2": 7.86, "resistivity_times_mean_free_path_along_worst_axis_1e-16_ohm_m2": 19.5, "spin_polarisation_of_current_percent": -5}, "ground_state": {"method": "r²SCAN", "program": "dft", "energy_above_hull_meV_per_atom": 65, "magnetic_order": "ferrimagnetic", "kind_of_order_is_decided_in_this_method": false}, "notes_on_the_results": {"notes": ["The plasma frequency is 5.03 eV along c, 3.07 along b and 3.03 along a, with a root mean square of 3.83.", "The resistivity times λ is 7.86 × 10⁻¹⁶ Ω m² along c, 18.7 along b and 19.5 along a, with a harmonic mean of 12.9.", "The mean plasma frequency is 2.64 eV for the majority spin and 2.77 eV for the minority spin, which add in squares. In these sums the two spins have 0.37 and 0.34 states per eV and atom, with root-mean-square velocities of 3.46 and 3.78 × 10⁵ m/s. With one relaxation time, the current's spin polarisation is 5%, in favour of the minority spin.", "The remaining notes are on the crystal's structure and ground state.", "The crystal lies 65 meV per atom above another structure of this formula, one from our own calculations in space group P-6.", "The magnetic order is undecided, since the lowest states are too close to rank with confidence. DFT often gives a metal weak moments that the real one lacks, so this one's may not be real."]}, "run_times": {"this_property": ["r²SCAN single point with band energies, 28 runs (18 atoms, 300 k-points, spin-polarised): from 56 s (bands at 428 k-points) to 4.4 min (bands at 320 k-points) on 16 vCPUs, summing to 69 min.", "BoltzTraP2, band interpolation and Boltzmann transport, 5 runs (18 atoms, 26 bands): from 6 s (51 irreducible k-points) to 31 s (2,184 irreducible k-points) on 4 vCPUs (AMD EPYC), summing to 59 s.", "BoltzTraP2, band interpolation and Boltzmann transport (18 atoms, 26 bands, 5,940 irreducible k-points): 2.5 min on 32 vCPUs (AMD EPYC).", "Together these used 20 vCPU-hours."]}}